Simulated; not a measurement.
{"material": "amorphous Al₀.₆Dy₀.₄O₁.₅ on GaN", "family": "amorphous insulators on GaN and silicon carbide", "design": {"channel": "GaN", "host": "Al", "guest": "Dy", "share": 0.4, "nitrogen": 0}, "what": "one periodic stack of amorphous Al₀.₆Dy₀.₄O₁.₅ and GaN(0001), with two interfaces", "formula": "Al29Dy19Ga120H18N120O81", "method": "Quenched from the melt with the learned potential PET-MAD, and partly relaxed in r²SCAN (our DFT code) with the channel's inner planes held. The barriers use this stack's line-up, HSE06 edges for the channel, and dielectric-dependent PBE0 edges for the vibrating glass. The channel is two mirrored halves, whose backs are capped with hydrogen and face each other across a gap.", "check_against_measurements": {"summary": "Barriers for holes were compared with 18 photoemission values from three groups, mostly of simple oxides on GaN. A change of insulator within one group's values was 0.63 eV off, against 1.03 eV for predicting no change, but among the metal oxides alone it was hardly better than predicting no change. Barriers for electrons failed the same check (1.6 eV off, no better than no change), and oxynitrides, the interface's own dipole and the other properties are unchecked.", "properties": {"barrier for holes": {"bar": "missed, with an error in a change of 0.63 eV, where 0.5 was allowed and predicting no change gives 1.03", "least_change_taken_as_resolved": "0.65 eV"}}, "failed": {"barrier for electrons": "an error in a change of 1.63 eV, against a bar of 0.50 and 1.60 for predicting no change"}}, "known_limit": "Against 12 measured cases on GaN and SiC, ten of this method's conduction edges were within about 0.8 eV, as often high as low. MgO's was about 3 eV too low, and that of an oxide of Al and Ti 1.5 eV too high. So a change in the barrier for electrons between insulators was no better than predicting none. Where our DFT code holds a lanthanide's 4f shell in the core, it uses pslibrary's PAW files with an added f projector. That projector was set by agreement with VASP, so a repeat in VASP isn't wholly independent.", "caveats": ["The learned potential treated Dy as Y. DFT has Dy with its 4f shell in the core, so the edges leave out any 4f levels.", "By our own rule, a cell is partly crystallised if its cations' strongest Bragg peak is over half a perfect crystal's. Glassy ones have 0.15 to 0.4 of it, and some lie between.", "The hybrid's gaps of these glasses can miss those of real films by about 2 eV either way. Silica's is 9.9 eV against a measured 8.9 (Afanas'ev and Stesmans, 2000), and MgO's barriers on GaN are 2.3 eV for holes and 0.1 for electrons, against a measured 1.2 and 2.8 (Supardan and colleagues, 2019)."], "against_photoemission": "This very pair wasn't compared. In the check's Al₂O₃ on GaN, the insulator's conduction edge over the channel's valence edge is 0.13 eV above the median of 3 series of measurements (whose values span 0.8 eV), and the barrier for holes is within 0.1 eV of the median of 2 series of measurements (whose values span 0.8 eV). In the check's Al₀.₆₄Ti₀.₃₆O₁.₆₈ on GaN, the insulator's conduction edge over the channel's valence edge is 1.55 eV above one group's measured value, and the barrier for holes is 0.66 eV above one group's measured value. This design may miss by another amount.", "quench_ps": 13.8, "partly_crystallised": false, "strongest_bragg_peak_of_the_cations": 0.249, "barriers_ev": {"electrons": 2.314, "holes": 1.058}, "r2scan_gap_at_one_k_point_ev": 1.65, "largest_force_left_ev_angstrom": 0.397, "structure_from_learned_potential": {"lattice_angstrom": [[9.567, 5.524, 0.0], [-9.567, 5.524, 0.0], [0.0, 0.0, 45.743]], "sites_fractional": [["Ga", 0.0008, 0.5024, 0.6116], ["Ga", 0.1627, 0.829, 0.6095], ["Ga", 0.9987, 0.9972, 0.6132], ["Ga", 0.1741, 0.3327, 0.6134], ["Ga", 0.3344, 0.6652, 0.6125], ["Ga", 0.3308, 0.1655, 0.6133], ["Ga", 0.5027, 0.5036, 0.6137], ["Ga", 0.6695, 0.8325, 0.6171], ["Ga", 0.4968, 0.0045, 0.6118], ["Ga", 0.6716, 0.3379, 0.6153], ["Ga", 0.8353, 0.6658, 0.613], ["Ga", 0.8265, 0.1546, 0.6156], ["N", 0.1692, 0.6652, 0.5978], ["N", 0.3295, 0.0004, 0.5978], ["N", 0.1651, 0.1638, 0.5992], ["N", 0.3353, 0.4994, 0.5984], ["N", 0.5036, 0.8362, 0.601], ["N", 0.5001, 0.3327, 0.6008], ["N", 0.6688, 0.6691, 0.6002], ["N", 0.8312, 0.9952, 0.5998], ["N", 0.6693, 0.1696, 0.6004], ["N", 0.8335, 0.4999, 0.5982], ["N", 0.9976, 0.8326, 0.5979], ["N", 0.9991, 0.3279, 0.602], ["Ga", 0.1672, 0.6662, 0.5557], ["Ga", 0.3331, 0.0006, 0.5558], ["Ga", 0.1664, 0.166, 0.5566], ["Ga", 0.3337, 0.4997, 0.5563], ["Ga", 0.5014, 0.8337, 0.5574], ["Ga", 0.5004, 0.3334, 0.5574], ["Ga", 0.6671, 0.6677, 0.5572], ["Ga", 0.8325, 0.9989, 0.5571], ["Ga", 0.668, 0.1681, 0.5572], ["Ga", 0.8328, 0.5, 0.5563], ["Ga", 0.999, 0.8333, 0.556], ["Ga", 0.9996, 0.3317, 0.5576], ["N", 0.0, 0.5, 0.5426], ["N", 0.1667, 0.8333, 0.5426], ["N", 0.0, 0.0, 0.5426], ["N", 0.1667, 0.3333, 0.5426], ["N", 0.3333, 0.6667, 0.5426], ["N", 0.3333, 0.1667, 0.5426], ["N", 0.5, 0.5, 0.5426], ["N", 0.6667, 0.8333, 0.5426], ["N", 0.5, 0.0, 0.5426], ["N", 0.6667, 0.3333, 0.5426], ["N", 0.8333, 0.6667, 0.5426], ["N", 0.8333, 0.1667, 0.5426], ["Ga", 0.0, 0.5, 0.4998], ["Ga", 0.1667, 0.8333, 0.4998], ["Ga", 0.0, 0.0, 0.4998], ["Ga", 0.1667, 0.3333, 0.4998], ["Ga", 0.3333, 0.6667, 0.4998], ["Ga", 0.3333, 0.1667, 0.4998], ["Ga", 0.5, 0.5, 0.4998], ["Ga", 0.6667, 0.8333, 0.4998], ["Ga", 0.5, 0.0, 0.4998], ["Ga", 0.6667, 0.3333, 0.4998], ["Ga", 0.8333, 0.6667, 0.4998], ["Ga", 0.8333, 0.1667, 0.4998], ["N", 0.1667, 0.6667, 0.4858], ["N", 0.3333, 1.0, 0.4858], ["N", 0.1667, 0.1667, 0.4858], ["N", 0.3333, 0.5, 0.4858], ["N", 0.5, 0.8333, 0.4858], ["N", 0.5, 0.3333, 0.4858], ["N", 0.6667, 0.6667, 0.4858], ["N", 0.8333, 1.0, 0.4858], ["N", 0.6667, 0.1667, 0.4858], ["N", 0.8333, 0.5, 0.4858], ["N", 0.0, 0.8333, 0.4858], ["N", 1.0, 0.3333, 0.4858], ["Ga", 0.1667, 0.6667, 0.443], ["Ga", 0.3333, 1.0, 0.443], ["Ga", 0.1667, 0.1667, 0.443], ["Ga", 0.3333, 0.5, 0.443], ["Ga", 0.5, 0.8333, 0.443], ["Ga", 0.5, 0.3333, 0.443], ["Ga", 0.6667, 0.6667, 0.443], ["Ga", 0.8333, 1.0, 0.443], ["Ga", 0.6667, 0.1667, 0.443], ["Ga", 0.8333, 0.5, 0.443], ["Ga", 0.0, 0.8333, 0.443], ["Ga", 1.0, 0.3333, 0.443], ["N", 0.0, 0.5, 0.429], ["N", 0.1667, 0.8333, 0.429], ["N", 0.0, 0.0, 0.429], ["N", 0.1667, 0.3333, 0.429], ["N", 0.3333, 0.6667, 0.429], ["N", 0.3333, 0.1667, 0.429], ["N", 0.5, 0.5, 0.429], ["N", 0.6667, 0.8333, 0.429], ["N", 0.5, 0.0, 0.429], ["N", 0.6667, 0.3333, 0.429], ["N", 0.8333, 0.6667, 0.429], ["N", 0.8333, 0.1667, 0.429], ["Ga", 0.0, 0.5, 0.3863], ["Ga", 0.1667, 0.8333, 0.3863], ["Ga", 0.0, 0.0, 0.3863], ["Ga", 0.1667, 0.3333, 0.3863], ["Ga", 0.3333, 0.6667, 0.3863], ["Ga", 0.3333, 0.1667, 0.3863], ["Ga", 0.5, 0.5, 0.3863], ["Ga", 0.6667, 0.8333, 0.3863], ["Ga", 0.5, 0.0, 0.3863], ["Ga", 0.6667, 0.3333, 0.3863], ["Ga", 0.8333, 0.6667, 0.3863], ["Ga", 0.8333, 0.1667, 0.3863], ["N", 0.1667, 0.6667, 0.3723], ["N", 0.3333, 1.0, 0.3723], ["N", 0.1667, 0.1667, 0.3723], ["N", 0.3333, 0.5, 0.3723], ["N", 0.5, 0.8333, 0.3723], ["N", 0.5, 0.3333, 0.3723], ["N", 0.6667, 0.6667, 0.3723], ["N", 0.8333, 1.0, 0.3723], ["N", 0.6667, 0.1667, 0.3723], ["N", 0.8333, 0.5, 0.3723], ["N", 0.0, 0.8333, 0.3723], ["N", 1.0, 0.3333, 0.3723], ["H", 0.3333, 1.0, 0.35], ["H", 0.1667, 0.1667, 0.35], ["H", 0.3333, 0.5, 0.35], ["H", 0.5, 0.8333, 0.35], ["H", 0.6667, 0.6667, 0.35], ["H", 0.6667, 0.1667, 0.35], ["H", 0.8333, 0.5, 0.35], ["H", 0.0, 0.8333, 0.35], ["H", 1.0, 0.3333, 0.35], ["Ga", 0.0057, 0.509, 0.9998], ["Ga", 0.1721, 0.8388, 0.0011], ["Ga", 0.0037, 0.0032, 0.0018], ["Ga", 0.1683, 0.3368, 0.0029], ["Ga", 0.3329, 0.6711, 0.0015], ["Ga", 0.3354, 0.1681, 0.0], ["Ga", 0.4964, 0.5002, 0.0016], ["Ga", 0.6626, 0.8325, 0.0011], ["Ga", 0.5013, 0.0025, 0.0], ["Ga", 0.6712, 0.3371, 0.0011], ["Ga", 0.8354, 0.6762, 0.9987], ["Ga", 0.8384, 0.1702, 0.0002], ["N", 0.1677, 0.6697, 0.0155], ["N", 0.3377, 0.0051, 0.0149], ["N", 0.1702, 0.1699, 0.0147], ["N", 0.3333, 0.5039, 0.0152], ["N", 0.4987, 0.8365, 0.0145], ["N", 0.5026, 0.3364, 0.0139], ["N", 0.666, 0.6665, 0.0142], ["N", 0.833, 0.0002, 0.0136], ["N", 0.6714, 0.169, 0.0141], ["N", 0.8365, 0.5082, 0.0125], ["N", 0.0019, 0.8362, 0.014], ["N", 0.0015, 0.3394, 0.0143], ["Ga", 0.1666, 0.6668, 0.0574], ["Ga", 0.3342, 0.0006, 0.057], ["Ga", 0.1677, 0.1668, 0.0573], ["Ga", 0.3337, 0.5009, 0.0576], ["Ga", 0.4996, 0.834, 0.0571], ["Ga", 0.5002, 0.3334, 0.0568], ["Ga", 0.667, 0.6665, 0.0569], ["Ga", 0.8331, 0.0001, 0.0568], ["Ga", 0.6671, 0.1664, 0.0568], ["Ga", 0.8341, 0.5016, 0.0563], ["Ga", 0.0001, 0.8331, 0.0568], ["Ga", 0.9998, 0.3344, 0.0571], ["N", 0.0, 0.5, 0.0708], ["N", 0.1667, 0.8333, 0.0708], ["N", 0.0, 0.0, 0.0708], ["N", 0.1667, 0.3333, 0.0708], ["N", 0.3333, 0.6667, 0.0708], ["N", 0.3333, 0.1667, 0.0708], ["N", 0.5, 0.5, 0.0708], ["N", 0.6667, 0.8333, 0.0708], ["N", 0.5, 0.0, 0.0708], ["N", 0.6667, 0.3333, 0.0708], ["N", 0.8333, 0.6667, 0.0708], ["N", 0.8333, 0.1667, 0.0708], ["Ga", 0.0, 0.5, 0.1136], ["Ga", 0.1667, 0.8333, 0.1136], ["Ga", 0.0, 0.0, 0.1136], ["Ga", 0.1667, 0.3333, 0.1136], ["Ga", 0.3333, 0.6667, 0.1136], ["Ga", 0.3333, 0.1667, 0.1136], ["Ga", 0.5, 0.5, 0.1136], ["Ga", 0.6667, 0.8333, 0.1136], ["Ga", 0.5, 0.0, 0.1136], ["Ga", 0.6667, 0.3333, 0.1136], ["Ga", 0.8333, 0.6667, 0.1136], ["Ga", 0.8333, 0.1667, 0.1136], ["N", 0.1667, 0.6667, 0.1275], ["N", 0.3333, 1.0, 0.1275], ["N", 0.1667, 0.1667, 0.1275], ["N", 0.3333, 0.5, 0.1275], ["N", 0.5, 0.8333, 0.1275], ["N", 0.5, 0.3333, 0.1275], ["N", 0.6667, 0.6667, 0.1275], ["N", 0.8333, 1.0, 0.1275], ["N", 0.6667, 0.1667, 0.1275], ["N", 0.8333, 0.5, 0.1275], ["N", 0.0, 0.8333, 0.1275], ["N", 1.0, 0.3333, 0.1275], ["Ga", 0.1667, 0.6667, 0.1703], ["Ga", 0.3333, 1.0, 0.1703], ["Ga", 0.1667, 0.1667, 0.1703], ["Ga", 0.3333, 0.5, 0.1703], ["Ga", 0.5, 0.8333, 0.1703], ["Ga", 0.5, 0.3333, 0.1703], ["Ga", 0.6667, 0.6667, 0.1703], ["Ga", 0.8333, 1.0, 0.1703], ["Ga", 0.6667, 0.1667, 0.1703], ["Ga", 0.8333, 0.5, 0.1703], ["Ga", 0.0, 0.8333, 0.1703], ["Ga", 1.0, 0.3333, 0.1703], ["N", 0.0, 0.5, 0.1843], ["N", 0.1667, 0.8333, 0.1843], ["N", 0.0, 0.0, 0.1843], ["N", 0.1667, 0.3333, 0.1843], ["N", 0.3333, 0.6667, 0.1843], ["N", 0.3333, 0.1667, 0.1843], ["N", 0.5, 0.5, 0.1843], ["N", 0.6667, 0.8333, 0.1843], ["N", 0.5, 0.0, 0.1843], ["N", 0.6667, 0.3333, 0.1843], ["N", 0.8333, 0.6667, 0.1843], ["N", 0.8333, 0.1667, 0.1843], ["Ga", 0.0, 0.5, 0.2271], ["Ga", 0.1667, 0.8333, 0.2271], ["Ga", 0.0, 0.0, 0.2271], ["Ga", 0.1667, 0.3333, 0.2271], ["Ga", 0.3333, 0.6667, 0.2271], ["Ga", 0.3333, 0.1667, 0.2271], ["Ga", 0.5, 0.5, 0.2271], ["Ga", 0.6667, 0.8333, 0.2271], ["Ga", 0.5, 0.0, 0.2271], ["Ga", 0.6667, 0.3333, 0.2271], ["Ga", 0.8333, 0.6667, 0.2271], ["Ga", 0.8333, 0.1667, 0.2271], ["N", 0.1667, 0.6667, 0.2411], ["N", 0.3333, 1.0, 0.2411], ["N", 0.1667, 0.1667, 0.2411], ["N", 0.3333, 0.5, 0.2411], ["N", 0.5, 0.8333, 0.2411], ["N", 0.5, 0.3333, 0.2411], ["N", 0.6667, 0.6667, 0.2411], ["N", 0.8333, 1.0, 0.2411], ["N", 0.6667, 0.1667, 0.2411], ["N", 0.8333, 0.5, 0.2411], ["N", 0.0, 0.8333, 0.2411], ["N", 1.0, 0.3333, 0.2411], ["H", 0.3333, 1.0, 0.2634], ["H", 0.1667, 0.1667, 0.2634], ["H", 0.3333, 0.5, 0.2634], ["H", 0.5, 0.8333, 0.2634], ["H", 0.6667, 0.6667, 0.2634], ["H", 0.6667, 0.1667, 0.2634], ["H", 0.8333, 0.5, 0.2634], ["H", 0.0, 0.8333, 0.2634], ["H", 1.0, 0.3333, 0.2634], ["Al", 0.8332, 0.5219, 0.8656], ["Al", 0.576, 0.6826, 0.8777], ["O", 0.7284, 0.1669, 0.7546], ["O", 0.7135, 0.9389, 0.7812], ["O", 0.2864, 0.2376, 0.8724], ["O", 0.0158, 0.1444, 0.6968], ["O", 0.2567, 0.9918, 0.8781], ["O", 0.0192, 0.1285, 0.7867], ["O", 0.3011, 0.6444, 0.9608], ["O", 0.4637, 0.7224, 0.704], ["Al", 0.6409, 0.2389, 0.8896], ["Al", 0.5153, 0.1737, 0.9472], ["O", 0.9404, 0.7058, 0.872], ["Dy", 0.618, 0.936, 0.9273], ["O", 0.0173, 0.9769, 0.8529], ["O", 0.6361, 0.329, 0.7795], ["Al", 0.3126, 0.4985, 0.9463], ["O", 0.4796, 0.8913, 0.7492], ["O", 0.4984, 0.5191, 0.6537], ["O", 0.735, 0.8063, 0.861], ["O", 0.74, 0.6834, 0.7507], ["Al", 0.2027, 0.0737, 0.8529], ["O", 0.0203, 0.0239, 0.9611], ["O", 0.2256, 0.5782, 0.8561], ["O", 0.3651, 0.583, 0.7603], ["O", 0.0601, 0.3962, 0.7615], ["O", 0.8709, 0.7735, 0.809], ["Dy", 0.2448, 0.3822, 0.7334], ["O", 0.2683, 0.5107, 0.9104], ["O", 0.6215, 0.8001, 0.9619], ["O", 0.0183, 0.5312, 0.9585], ["Al", 0.1938, 0.2137, 0.7996], ["O", 0.9977, 0.5119, 0.6515], ["O", 0.5578, 0.0581, 0.8057], ["Dy", 0.1844, 0.3651, 0.8716], ["O", 0.6889, 0.3764, 0.6548], ["O", 0.8584, 0.6705, 0.6529], ["Al", 0.1094, 0.6117, 0.8351], ["O", 0.0011, 0.6944, 0.6986], ["O", 0.2825, 0.1476, 0.8199], ["O", 0.178, 0.7881, 0.845], ["O", 0.6745, 0.3166, 0.9607], ["Dy", 0.8788, 0.0377, 0.8759], ["O", 0.2033, 0.6827, 0.737], ["O", 0.9572, 0.2662, 0.8691], ["O", 0.8647, 0.8355, 0.6981], ["O", 0.6808, 0.8428, 0.6588], ["Dy", 0.2075, 0.8897, 0.7313], ["O", 0.8836, 0.1901, 0.9599], ["O", 0.4872, 0.7771, 0.8929], ["Al", 0.8286, 0.2586, 0.8446], ["O", 0.776, 0.4193, 0.8983], ["O", 0.7478, 0.0589, 0.8427], ["O", 0.5438, 0.2309, 0.7174], ["Al", 0.0274, 0.1778, 0.946], ["O", 0.8188, 0.9375, 0.9199], ["Dy", 0.5491, 0.9238, 0.6816], ["Dy", 0.7576, 0.3547, 0.7319], ["O", 0.4713, 0.796, 0.8186], ["Dy", 0.4211, 0.2127, 0.7555], ["Al", 0.6877, 0.2075, 0.789], ["Al", 0.8471, 0.5161, 0.6733], ["O", 0.715, 0.5377, 0.8432], ["O", 0.7266, 0.9767, 0.7126], ["Al", 0.3855, 0.7184, 0.7378], ["O", 0.0839, 0.185, 0.9105], ["O", 0.7359, 0.5296, 0.7044], ["O", 0.9099, 0.5559, 0.7566], ["Al", 0.3381, 0.5034, 0.6717], ["Dy", 0.4955, 0.3313, 0.6828], ["O", 0.1644, 0.3454, 0.8176], ["Dy", 0.3737, 0.5731, 0.8077], ["Dy", 0.1723, 0.6572, 0.6829], ["O", 0.2026, 0.3333, 0.6539], ["O", 0.3617, 0.1679, 0.9603], ["O", 0.8148, 0.7177, 0.9586], ["Dy", 0.2458, 0.1085, 0.9156], ["O", 0.1915, 0.4765, 0.6962], ["O", 0.1554, 0.8278, 0.6497], ["Al", 0.162, 0.1301, 0.6828], ["Al", 0.881, 0.6833, 0.7287], ["O", 0.1544, 0.9677, 0.6911], ["O", 0.6674, 0.2617, 0.8525], ["Dy", 0.6376, 0.6745, 0.6953], ["Al", 0.8744, 0.7878, 0.847], ["Al", 0.9244, 0.8745, 0.9358], ["O", 0.4757, 0.5171, 0.9608], ["O", 0.94, 0.4789, 0.8447], ["Al", 0.8557, 0.9879, 0.6817], ["O", 0.4437, 0.5338, 0.8586], ["O", 0.5208, 0.0225, 0.9594], ["Al", 0.6365, 0.6598, 0.9456], ["O", 0.3289, 0.6457, 0.6524], ["O", 0.1773, 0.3354, 0.9616], ["Dy", 0.7276, 0.5628, 0.7905], ["O", 0.4896, 0.1917, 0.9101], ["O", 0.193, 0.7191, 0.9065], ["O", 0.1618, 0.636, 0.7977], ["O", 0.8561, 0.2734, 0.806], ["Al", 0.172, 0.6873, 0.9454], ["O", 0.4308, 0.4744, 0.7036], ["O", 0.314, 0.1486, 0.6553], ["O", 0.0119, 0.8342, 0.7485], ["Al", 0.9935, 0.8254, 0.6733], ["Al", 0.6624, 0.9885, 0.748], ["Dy", 0.89, 0.9014, 0.772], ["Al", 0.1219, 0.8143, 0.8833], ["Al", 0.0093, 0.284, 0.7915], ["O", 0.6204, 0.6295, 0.9095], ["Al", 0.0771, 0.5655, 0.7628], ["O", 0.2863, 0.2146, 0.7125], ["O", 0.2965, 0.2967, 0.7703], ["Dy", 0.8555, 0.3507, 0.9337], ["Dy", 0.336, 0.8882, 0.8056], ["Dy", 0.9936, 0.3127, 0.6742], ["O", 0.1874, 0.8317, 0.9624], ["Al", 0.299, 0.978, 0.6667], ["O", 0.896, 0.4078, 0.6977], ["O", 0.7116, 0.1487, 0.9088], ["O", 0.334, 0.8821, 0.694], ["O", 0.4691, 0.0232, 0.6508], ["Al", 0.6342, 0.9509, 0.8146], ["O", 0.5123, 0.4866, 0.804], ["O", 0.0609, 0.8872, 0.9149], ["O", 0.8173, 0.1182, 0.6564], ["Al", 0.3051, 0.6638, 0.889], ["O", 0.3053, 0.003, 0.7703], ["O", 0.9962, 0.9851, 0.6539], ["Dy", 0.4966, 0.3778, 0.8431]]}, "structure_after_r2scan": {"lattice_angstrom": [[9.567, 5.524, 0.0], [-9.567, 5.524, 0.0], [0.0, 0.0, 45.743]], "sites_fractional": [["Ga", 0.0, 0.5008, 0.613], ["Ga", 0.1628, 0.8275, 0.6105], ["Ga", 0.9992, 0.9946, 0.6109], ["Ga", 0.1708, 0.3296, 0.613], ["Ga", 0.334, 0.6628, 0.6128], ["Ga", 0.3319, 0.1643, 0.6131], ["Ga", 0.4984, 0.4966, 0.6128], ["Ga", 0.6663, 0.8297, 0.6172], ["Ga", 0.4956, 0.0017, 0.6122], ["Ga", 0.6698, 0.3364, 0.6156], ["Ga", 0.8349, 0.6629, 0.6133], ["Ga", 0.8262, 0.1536, 0.6143], ["N", 0.1683, 0.6633, 0.5985], ["N", 0.329, 0.998, 0.5979], ["N", 0.166, 0.1628, 0.5986], ["N", 0.3321, 0.497, 0.5981], ["N", 0.5023, 0.8339, 0.6009], ["N", 0.5004, 0.3295, 0.5998], ["N", 0.667, 0.6661, 0.6008], ["N", 0.8295, 0.9919, 0.5993], ["N", 0.6673, 0.1677, 0.6004], ["N", 0.8336, 0.4975, 0.5985], ["N", 0.9977, 0.8287, 0.5976], ["N", 0.9978, 0.3274, 0.6015], ["Ga", 0.167, 0.6659, 0.5563], ["Ga", 0.3328, 0.0003, 0.5561], ["Ga", 0.1671, 0.1665, 0.5564], ["Ga", 0.3332, 0.4997, 0.5563], ["Ga", 0.5012, 0.8335, 0.5576], ["Ga", 0.5005, 0.3327, 0.5572], ["Ga", 0.6672, 0.6676, 0.5577], ["Ga", 0.8319, 0.9984, 0.5569], ["Ga", 0.6673, 0.1679, 0.5574], ["Ga", 0.833, 0.4996, 0.5566], ["Ga", 0.9993, 0.8324, 0.5559], ["Ga", 0.9995, 0.3322, 0.5577], ["N", 0.0, 0.5, 0.5426], ["N", 0.1667, 0.8333, 0.5426], ["N", 0.0, 0.0, 0.5426], ["N", 0.1667, 0.3333, 0.5426], ["N", 0.3333, 0.6667, 0.5426], ["N", 0.3333, 0.1667, 0.5426], ["N", 0.5, 0.5, 0.5426], ["N", 0.6667, 0.8333, 0.5426], ["N", 0.5, 0.0, 0.5426], ["N", 0.6667, 0.3333, 0.5426], ["N", 0.8333, 0.6667, 0.5426], ["N", 0.8333, 0.1667, 0.5426], ["Ga", 0.0, 0.5, 0.4998], ["Ga", 0.1667, 0.8333, 0.4998], ["Ga", 0.0, 0.0, 0.4998], ["Ga", 0.1667, 0.3333, 0.4998], ["Ga", 0.3333, 0.6667, 0.4998], ["Ga", 0.3333, 0.1667, 0.4998], ["Ga", 0.5, 0.5, 0.4998], ["Ga", 0.6667, 0.8333, 0.4998], ["Ga", 0.5, 0.0, 0.4998], ["Ga", 0.6667, 0.3333, 0.4998], ["Ga", 0.8333, 0.6667, 0.4998], ["Ga", 0.8333, 0.1667, 0.4998], ["N", 0.1667, 0.6667, 0.4858], ["N", 0.3333, 1.0, 0.4858], ["N", 0.1667, 0.1667, 0.4858], ["N", 0.3333, 0.5, 0.4858], ["N", 0.5, 0.8333, 0.4858], ["N", 0.5, 0.3333, 0.4858], ["N", 0.6667, 0.6667, 0.4858], ["N", 0.8333, 1.0, 0.4858], ["N", 0.6667, 0.1667, 0.4858], ["N", 0.8333, 0.5, 0.4858], ["N", 0.0, 0.8333, 0.4858], ["N", 1.0, 0.3333, 0.4858], ["Ga", 0.1667, 0.6667, 0.443], ["Ga", 0.3333, 1.0, 0.443], ["Ga", 0.1667, 0.1667, 0.443], ["Ga", 0.3333, 0.5, 0.443], ["Ga", 0.5, 0.8333, 0.443], ["Ga", 0.5, 0.3333, 0.443], ["Ga", 0.6667, 0.6667, 0.443], ["Ga", 0.8333, 1.0, 0.443], ["Ga", 0.6667, 0.1667, 0.443], ["Ga", 0.8333, 0.5, 0.443], ["Ga", 0.0, 0.8333, 0.443], ["Ga", 1.0, 0.3333, 0.443], ["N", 0.0, 0.5, 0.429], ["N", 0.1667, 0.8333, 0.429], ["N", 0.0, 0.0, 0.429], ["N", 0.1667, 0.3333, 0.429], ["N", 0.3333, 0.6667, 0.429], ["N", 0.3333, 0.1667, 0.429], ["N", 0.5, 0.5, 0.429], ["N", 0.6667, 0.8333, 0.429], ["N", 0.5, 0.0, 0.429], ["N", 0.6667, 0.3333, 0.429], ["N", 0.8333, 0.6667, 0.429], ["N", 0.8333, 0.1667, 0.429], ["Ga", 0.0, 0.5, 0.3863], ["Ga", 0.1667, 0.8333, 0.3863], ["Ga", 0.0, 0.0, 0.3863], ["Ga", 0.1667, 0.3333, 0.3863], ["Ga", 0.3333, 0.6667, 0.3863], ["Ga", 0.3333, 0.1667, 0.3863], ["Ga", 0.5, 0.5, 0.3863], ["Ga", 0.6667, 0.8333, 0.3863], ["Ga", 0.5, 0.0, 0.3863], ["Ga", 0.6667, 0.3333, 0.3863], ["Ga", 0.8333, 0.6667, 0.3863], ["Ga", 0.8333, 0.1667, 0.3863], ["N", 0.1667, 0.6667, 0.3723], ["N", 0.3333, 1.0, 0.3723], ["N", 0.1667, 0.1667, 0.3723], ["N", 0.3333, 0.5, 0.3723], ["N", 0.5, 0.8333, 0.3723], ["N", 0.5, 0.3333, 0.3723], ["N", 0.6667, 0.6667, 0.3723], ["N", 0.8333, 1.0, 0.3723], ["N", 0.6667, 0.1667, 0.3723], ["N", 0.8333, 0.5, 0.3723], ["N", 0.0, 0.8333, 0.3723], ["N", 1.0, 0.3333, 0.3723], ["H", 0.3333, 1.0, 0.35], ["H", 0.1667, 0.1667, 0.35], ["H", 0.3333, 0.5, 0.35], ["H", 0.5, 0.8333, 0.35], ["H", 0.6667, 0.6667, 0.35], ["H", 0.6667, 0.1667, 0.35], ["H", 0.8333, 0.5, 0.35], ["H", 0.0, 0.8333, 0.35], ["H", 1.0, 0.3333, 0.35], ["Ga", 0.0047, 0.5084, 0.9995], ["Ga", 0.1718, 0.8386, 0.0005], ["Ga", 0.0027, 0.0024, 0.0015], ["Ga", 0.1677, 0.3368, 0.0026], ["Ga", 0.3321, 0.6708, 0.001], ["Ga", 0.3346, 0.1676, 0.9997], ["Ga", 0.496, 0.5001, 0.0011], ["Ga", 0.6612, 0.8322, 0.0005], ["Ga", 0.5008, 0.0022, 0.9996], ["Ga", 0.6703, 0.3363, 0.0005], ["Ga", 0.8342, 0.6758, 0.9983], ["Ga", 0.8379, 0.1701, 0.9996], ["N", 0.1671, 0.6694, 0.0153], ["N", 0.3371, 0.0045, 0.0147], ["N", 0.1694, 0.1697, 0.0145], ["N", 0.3331, 0.504, 0.015], ["N", 0.4977, 0.8361, 0.0144], ["N", 0.5022, 0.3364, 0.0137], ["N", 0.6654, 0.6666, 0.014], ["N", 0.8321, 0.9999, 0.0134], ["N", 0.6712, 0.1688, 0.0139], ["N", 0.8357, 0.5078, 0.0123], ["N", 0.0011, 0.8355, 0.0137], ["N", 0.001, 0.3391, 0.0142], ["Ga", 0.1666, 0.6669, 0.0572], ["Ga", 0.3341, 0.0005, 0.0568], ["Ga", 0.1677, 0.1669, 0.0571], ["Ga", 0.3335, 0.501, 0.0574], ["Ga", 0.4994, 0.834, 0.0569], ["Ga", 0.5001, 0.3335, 0.0566], ["Ga", 0.6669, 0.6666, 0.0567], ["Ga", 0.8328, 0.0001, 0.0565], ["Ga", 0.6671, 0.1664, 0.0566], ["Ga", 0.8339, 0.5016, 0.0561], ["Ga", 0.0001, 0.833, 0.0566], ["Ga", 0.9996, 0.3344, 0.0569], ["N", 0.0, 0.5, 0.0708], ["N", 0.1667, 0.8333, 0.0708], ["N", 0.0, 0.0, 0.0708], ["N", 0.1667, 0.3333, 0.0708], ["N", 0.3333, 0.6667, 0.0708], ["N", 0.3333, 0.1667, 0.0708], ["N", 0.5, 0.5, 0.0708], ["N", 0.6667, 0.8333, 0.0708], ["N", 0.5, 0.0, 0.0708], ["N", 0.6667, 0.3333, 0.0708], ["N", 0.8333, 0.6667, 0.0708], ["N", 0.8333, 0.1667, 0.0708], ["Ga", 0.0, 0.5, 0.1136], ["Ga", 0.1667, 0.8333, 0.1136], ["Ga", 0.0, 0.0, 0.1136], ["Ga", 0.1667, 0.3333, 0.1136], ["Ga", 0.3333, 0.6667, 0.1136], ["Ga", 0.3333, 0.1667, 0.1136], ["Ga", 0.5, 0.5, 0.1136], ["Ga", 0.6667, 0.8333, 0.1136], ["Ga", 0.5, 0.0, 0.1136], ["Ga", 0.6667, 0.3333, 0.1136], ["Ga", 0.8333, 0.6667, 0.1136], ["Ga", 0.8333, 0.1667, 0.1136], ["N", 0.1667, 0.6667, 0.1275], ["N", 0.3333, 1.0, 0.1275], ["N", 0.1667, 0.1667, 0.1275], ["N", 0.3333, 0.5, 0.1275], ["N", 0.5, 0.8333, 0.1275], ["N", 0.5, 0.3333, 0.1275], ["N", 0.6667, 0.6667, 0.1275], ["N", 0.8333, 1.0, 0.1275], ["N", 0.6667, 0.1667, 0.1275], ["N", 0.8333, 0.5, 0.1275], ["N", 0.0, 0.8333, 0.1275], ["N", 1.0, 0.3333, 0.1275], ["Ga", 0.1667, 0.6667, 0.1703], ["Ga", 0.3333, 1.0, 0.1703], ["Ga", 0.1667, 0.1667, 0.1703], ["Ga", 0.3333, 0.5, 0.1703], ["Ga", 0.5, 0.8333, 0.1703], ["Ga", 0.5, 0.3333, 0.1703], ["Ga", 0.6667, 0.6667, 0.1703], ["Ga", 0.8333, 1.0, 0.1703], ["Ga", 0.6667, 0.1667, 0.1703], ["Ga", 0.8333, 0.5, 0.1703], ["Ga", 0.0, 0.8333, 0.1703], ["Ga", 1.0, 0.3333, 0.1703], ["N", 0.0, 0.5, 0.1843], ["N", 0.1667, 0.8333, 0.1843], ["N", 0.0, 0.0, 0.1843], ["N", 0.1667, 0.3333, 0.1843], ["N", 0.3333, 0.6667, 0.1843], ["N", 0.3333, 0.1667, 0.1843], ["N", 0.5, 0.5, 0.1843], ["N", 0.6667, 0.8333, 0.1843], ["N", 0.5, 0.0, 0.1843], ["N", 0.6667, 0.3333, 0.1843], ["N", 0.8333, 0.6667, 0.1843], ["N", 0.8333, 0.1667, 0.1843], ["Ga", 0.0, 0.5, 0.2271], ["Ga", 0.1667, 0.8333, 0.2271], ["Ga", 0.0, 0.0, 0.2271], ["Ga", 0.1667, 0.3333, 0.2271], ["Ga", 0.3333, 0.6667, 0.2271], ["Ga", 0.3333, 0.1667, 0.2271], ["Ga", 0.5, 0.5, 0.2271], ["Ga", 0.6667, 0.8333, 0.2271], ["Ga", 0.5, 0.0, 0.2271], ["Ga", 0.6667, 0.3333, 0.2271], ["Ga", 0.8333, 0.6667, 0.2271], ["Ga", 0.8333, 0.1667, 0.2271], ["N", 0.1667, 0.6667, 0.2411], ["N", 0.3333, 1.0, 0.2411], ["N", 0.1667, 0.1667, 0.2411], ["N", 0.3333, 0.5, 0.2411], ["N", 0.5, 0.8333, 0.2411], ["N", 0.5, 0.3333, 0.2411], ["N", 0.6667, 0.6667, 0.2411], ["N", 0.8333, 1.0, 0.2411], ["N", 0.6667, 0.1667, 0.2411], ["N", 0.8333, 0.5, 0.2411], ["N", 0.0, 0.8333, 0.2411], ["N", 1.0, 0.3333, 0.2411], ["H", 0.3333, 1.0, 0.2634], ["H", 0.1667, 0.1667, 0.2634], ["H", 0.3333, 0.5, 0.2634], ["H", 0.5, 0.8333, 0.2634], ["H", 0.6667, 0.6667, 0.2634], ["H", 0.6667, 0.1667, 0.2634], ["H", 0.8333, 0.5, 0.2634], ["H", 0.0, 0.8333, 0.2634], ["H", 1.0, 0.3333, 0.2634], ["Al", 0.8246, 0.5232, 0.8659], ["Al", 0.5724, 0.6815, 0.8766], ["O", 0.6985, 0.1469, 0.7583], ["O", 0.7, 0.9274, 0.7887], ["O", 0.2865, 0.2334, 0.8725], ["O", 0.0005, 0.1299, 0.6939], ["O", 0.2536, 0.9873, 0.8778], ["O", 0.0039, 0.1216, 0.7884], ["O", 0.2995, 0.6434, 0.9604], ["O", 0.4345, 0.7284, 0.7079], ["Al", 0.6347, 0.2384, 0.8901], ["Al", 0.5137, 0.1719, 0.947], ["O", 0.9325, 0.7072, 0.8713], ["Dy", 0.6121, 0.933, 0.9262], ["O", 0.0176, 0.9802, 0.8523], ["O", 0.6418, 0.3293, 0.7864], ["Al", 0.3121, 0.4979, 0.9461], ["O", 0.4464, 0.8647, 0.7626], ["O", 0.4742, 0.4878, 0.6518], ["O", 0.7308, 0.8095, 0.8597], ["O", 0.7287, 0.6786, 0.7514], ["Al", 0.2034, 0.0718, 0.8526], ["O", 0.0188, 0.0226, 0.9609], ["O", 0.2198, 0.5698, 0.8561], ["O", 0.3568, 0.5748, 0.7622], ["O", 0.0402, 0.3884, 0.7615], ["O", 0.8681, 0.7772, 0.8082], ["Dy", 0.2502, 0.3871, 0.7323], ["O", 0.2676, 0.509, 0.9102], ["O", 0.6182, 0.7995, 0.9615], ["O", 0.0165, 0.5293, 0.9583], ["Al", 0.1801, 0.2051, 0.7998], ["O", 0.0004, 0.5097, 0.6532], ["O", 0.5501, 0.0493, 0.8105], ["Dy", 0.1847, 0.3611, 0.872], ["O", 0.6853, 0.3756, 0.655], ["O", 0.8674, 0.6667, 0.6525], ["Al", 0.1026, 0.6048, 0.8362], ["O", 0.0014, 0.6934, 0.6997], ["O", 0.2811, 0.1502, 0.8195], ["O", 0.1688, 0.7797, 0.8456], ["O", 0.6738, 0.3152, 0.9602], ["Dy", 0.8832, 0.0408, 0.8773], ["O", 0.1867, 0.6801, 0.739], ["O", 0.9581, 0.2711, 0.8718], ["O", 0.8577, 0.834, 0.6955], ["O", 0.6761, 0.8465, 0.6592], ["Dy", 0.199, 0.8984, 0.7321], ["O", 0.8842, 0.1905, 0.9594], ["O", 0.4814, 0.7741, 0.8919], ["Al", 0.8287, 0.264, 0.8474], ["O", 0.7691, 0.4197, 0.8986], ["O", 0.7424, 0.0635, 0.8479], ["O", 0.5338, 0.2477, 0.7246], ["Al", 0.0283, 0.178, 0.9461], ["O", 0.8142, 0.9347, 0.9201], ["Dy", 0.5441, 0.9201, 0.6834], ["Dy", 0.7512, 0.3461, 0.7351], ["O", 0.4642, 0.7852, 0.8245], ["Dy", 0.4284, 0.2215, 0.7652], ["Al", 0.6816, 0.1986, 0.7938], ["Al", 0.8435, 0.5117, 0.6744], ["O", 0.7079, 0.5375, 0.8426], ["O", 0.6853, 0.9228, 0.7248], ["Al", 0.3626, 0.7116, 0.7424], ["O", 0.0833, 0.1823, 0.9106], ["O", 0.7364, 0.5295, 0.7061], ["O", 0.8983, 0.5528, 0.7583], ["Al", 0.3344, 0.4964, 0.6708], ["Dy", 0.5011, 0.3478, 0.6854], ["O", 0.1594, 0.3416, 0.8177], ["Dy", 0.3677, 0.5671, 0.8098], ["Dy", 0.1822, 0.6628, 0.6846], ["O", 0.188, 0.323, 0.6534], ["O", 0.3606, 0.1666, 0.9602], ["O", 0.8121, 0.7159, 0.958], ["Dy", 0.2435, 0.105, 0.9154], ["O", 0.1862, 0.4713, 0.6957], ["O", 0.1589, 0.8277, 0.6508], ["Al", 0.1594, 0.1372, 0.6797], ["Al", 0.8767, 0.6723, 0.7295], ["O", 0.1506, 0.9739, 0.6911], ["O", 0.6621, 0.2647, 0.853], ["Dy", 0.6349, 0.7018, 0.7097], ["Al", 0.873, 0.7939, 0.846], ["Al", 0.922, 0.8737, 0.9357], ["O", 0.4751, 0.5168, 0.9603], ["O", 0.932, 0.4761, 0.8461], ["Al", 0.8605, 0.9793, 0.6743], ["O", 0.4433, 0.5289, 0.8575], ["O", 0.5182, 0.0202, 0.9591], ["Al", 0.6345, 0.6606, 0.9449], ["O", 0.3337, 0.6463, 0.653], ["O", 0.1776, 0.3354, 0.9614], ["Dy", 0.7245, 0.5618, 0.7919], ["O", 0.4835, 0.1896, 0.9102], ["O", 0.1854, 0.7125, 0.9062], ["O", 0.1527, 0.6238, 0.7989], ["O", 0.8523, 0.2665, 0.8087], ["Al", 0.1687, 0.6847, 0.9451], ["O", 0.4412, 0.4992, 0.7039], ["O", 0.3156, 0.1475, 0.6544], ["O", 0.9978, 0.83, 0.7484], ["Al", 0.993, 0.821, 0.6736], ["Al", 0.6289, 0.9644, 0.7572], ["Dy", 0.8757, 0.9024, 0.7708], ["Al", 0.1156, 0.8108, 0.8828], ["Al", 0.0021, 0.281, 0.7921], ["O", 0.6171, 0.6319, 0.9088], ["Al", 0.0637, 0.5591, 0.7644], ["O", 0.2834, 0.239, 0.7064], ["O", 0.2669, 0.2703, 0.768], ["Dy", 0.8542, 0.3506, 0.9329], ["Dy", 0.3337, 0.8768, 0.8045], ["Dy", 0.9857, 0.3082, 0.6753], ["O", 0.1849, 0.8301, 0.9618], ["Al", 0.299, 0.9817, 0.6675], ["O", 0.8739, 0.3896, 0.6983], ["O", 0.7044, 0.1488, 0.9096], ["O", 0.3353, 0.8952, 0.6967], ["O", 0.4651, 0.012, 0.6513], ["Al", 0.6253, 0.9423, 0.8222], ["O", 0.4968, 0.4635, 0.802], ["O", 0.0558, 0.8851, 0.9142], ["O", 0.8189, 0.1145, 0.6545], ["Al", 0.2995, 0.6606, 0.8886], ["O", 0.302, 0.0035, 0.7719], ["O", 0.9969, 0.9775, 0.651], ["Dy", 0.4936, 0.368, 0.8424]]}, "definitions": "The barrier for holes is the channel's valence edge less the insulator's, and that for electrons is the insulator's conduction edge less the channel's. By our own rule, the glass's valence edge passes over one filled level for every 20 anions, which in oxides usually puts it 0.2 to 0.7 eV under the highest, and with nitrogen can put it further. Its conduction edge passes over up to as many empty levels that are spread over fewer than ten atoms.", "run_times": ["r²SCAN and HSE06 on the channel's crystal in our DFT code (4 atoms): 11 s on 16 vCPUs (Intel Xeon).", "melt, quench and vibrations of the glass with PET-MAD, 6 runs (110 atoms): 1,160 to 1,350 s each on 4 vCPUs (Intel Xeon).", "r²SCAN relaxation of the glass in our DFT code, 6 runs (110 atoms): 170 to 516 s each on 16 vCPUs (Intel Xeon).", "levels of the glass in our DFT code, once with HSE06 and twice with dielectric-dependent PBE0, 6 runs (110 atoms): 285 to 752 s each on 16 vCPUs (Intel Xeon).", "melt and quench of the insulator on the channel with PET-MAD, 10 runs (297 atoms): 552 to 1,743 s each on 16 vCPUs (AMD EPYC, Intel Xeon).", "r²SCAN relaxation of the stack in our DFT code, 10 runs (387 atoms): 544 to 1,242 s each on 16 vCPUs (Intel Xeon)."]}